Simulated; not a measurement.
{"formula": "CsTlTe", "space_group": "C2/m", "property": "relaxed structure and formation energy", "method": {"name": "r²SCAN+rVV10", "program": "our DFT code"}, "notes": ["A learned potential took the relaxation's first steps, and DFT finished it. No distortion of lower symmetry was looked for, except any that an order of spins or orbitals brings, so the crystal may be unstable against one.", "The values with spin–orbit coupling rest on a further run, with no atom moved. All the others leave it out. In our tests on six compounds, our DFT code and VASP differed by 0.01 eV per atom on average in the coupling's effect on the formation energy.", "The hull is built from a list of measured and predicted phases of these elements, in the same method. Most of those were relaxed by a learned potential and then loosely by DFT, which in a few left the potential's cell as it was.", "Without spin–orbit coupling, which lowers free atoms of Tl, Pb, Bi and Po, the cohesive energy is too high.", "The formation energy is relative to bcc Cs, hcp Tl and trigonal Te.", "The gap in r²SCAN+rVV10 is typically 20 to 30% too narrow, by our tests.", "With spin–orbit coupling a gap in r²SCAN+rVV10 is usually too narrow, so it needn't be nearer the real one than the gap without."], "structure": {"cell": {"a": 13.519, "b": 5.003, "c": 8.561, "beta": 106.78}, "sites": [["Cs", "4i", 0.1056, 0, 0.2939], ["Tl", "4i", 0.3786, 0, 0.0756], ["Te", "4i", 0.1924, 0, 0.7534]], "relaxed_in": "r²SCAN+rVV10", "before_relaxation": {"source": "a calculated one, made by putting other elements into a structure from the Materials Project or the Crystallography Open Database and relaxing it with the learned potential PET-OMat", "space_group": "C2/m", "cell": {"a": 13.242, "b": 5.26, "c": 9.182, "beta": 106.93}, "sites": [["Cs", "4i", 0.1111, 0, 0.3205], ["Tl", "4i", 0.3773, 0, 0.0821], ["Te", "4i", 0.1988, 0, 0.7634]]}}, "values": {"formation_energy_eV_per_atom": -0.803, "energy_above_hull_meV_per_atom": 52, "cohesive_energy_eV_per_atom": 2.68, "band_gap_eV": 1.48, "gap_is_direct": false, "least_direct_gap_eV": 1.69, "density_g_per_cm3": 5.57, "volume_Å3_per_atom": 46.2, "magnetic_order": "none", "formation_energy_with_spin_orbit_eV_per_atom": -0.783, "band_gap_with_spin_orbit_eV": 1.31, "least_direct_gap_with_spin_orbit_eV": 1.53, "dimensions_of_bonding": 3, "is_polar": false, "nearest_neighbours_Å": {"Tl–Te": 3.15, "Cs–Te": 3.77}, "neighbours": {"Cs": "4 Te (1 at 3.77, 2 at 3.81 and 1 at 3.93 Å) and 4 Tl (2 at 3.98 and 2 at 4.09 Å)", "Tl": "3 Te (1 at 3.15 and 2 at 3.18 Å), 1 Tl at 3.86 Å and 4 Cs (2 at 3.98 and 2 at 4.09 Å)", "Te": "3 Tl (1 at 3.15 and 2 at 3.18 Å) and 4 Cs (1 at 3.77, 2 at 3.81 and 1 at 3.93 Å)"}, "lowest_mixture_of_other_formulas": [{"formula": "Cs3TlTe2", "space_group": "Pnma", "share_of_atoms": 0.667, "formation_energy_eV_per_atom": -1.047, "structure_is_from": "Alexandria"}, {"formula": "Tl2Te", "space_group": "C2/c", "share_of_atoms": 0.333, "formation_energy_eV_per_atom": -0.342, "structure_is_from": "the Materials Project"}], "energy_above_that_mixture_meV_per_atom": 9}, "notes_on_the_results": {"notes": ["Through its 3 Te, Tl shares edges with 2 Tl, and corners with 2 Tl (Tl–Te–Tl 104°). That count leaves out Cs.", "The crystal lies 52 meV per atom above another structure of this formula, one from our own calculations in space group C2/m too but 13% smaller in volume. That structure has a formation energy of −0.855 eV per atom and 40.2 Å³ per atom, and is listed with 6 atoms in its primitive cell. On its own mesh of k-points, that structure's gap is 1.9 eV in r²SCAN+rVV10.", "No moments survive from a start with parallel spins.", "The band gap is indirect, from a point near k = (0.25, 0.25, −0.25) to a point near k = (0.87, 0, 0.2). The least direct gap lies at a point near k = (1.12, 0, −0.33). Here k is in the reciprocal axes of the conventional cell."], "on_the_method": {"known_error": "On compounds with a large volume per atom in our tests, it missed measured formation enthalpies by 0.06 eV per atom and volumes by 1.7% on average. Its competing phases and elements may have used any of our builds. Put on one zero, their energies agreed within 0.13 meV per atom in nine of ten, but about one magnetic run in fifty ended in another state."}}, "run_times": {"relaxation_and_ground_state": ["The learned potential PET-MAD, first guess at the structure, which DFT may not use (6 atoms): 12 s on 4 vCPUs (Intel Xeon).", "Our DFT code, r²SCAN+rVV10 single point, 2 runs (6 atoms): 4 s (30 k-points) and 7 s (36 k-points, spin-polarised) on 4 vCPUs (AMD EPYC).", "Our DFT code, r²SCAN+rVV10 relaxation (6 atoms, 36 k-points, 9 steps): 21 s on 4 vCPUs (AMD EPYC).", "Our DFT code, r²SCAN+rVV10 relaxation (6 atoms, 160 k-points, 5 steps): 13 s on 16 vCPUs (AMD EPYC).", "Our DFT code, r²SCAN+rVV10 single point with band energies, 4 runs (6 atoms, 36 k-points): from 7 s (bands at 11 k-points) to 13 s (bands at 78 k-points) on 4 vCPUs (AMD EPYC), summing to 40 s.", "Our DFT code, r²SCAN+rVV10+SOC single point with band energies, 2 runs (6 atoms, 30 k-points): 6 s (bands at 15 k-points) and 8 s (with a search for the band edges over many further k-points) on 16 vCPUs (AMD EPYC).", "Together these used 13 vCPU-minutes."]}}